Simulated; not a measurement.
{"formula": "TaPt3", "space_group": "P6_3/mmc", "property": "relaxed structure and formation energy", "method": {"name": "r²SCAN", "program": "our DFT code", "known_error": "On alloys and other crystals with few anions or none in our tests, it missed measured formation enthalpies by 0.05 eV per atom and volumes by 1.5% on average. Its competing phases and elements may have used any of our builds. Put on one zero, their energies agreed within 0.13 meV per atom in nine of ten, but about one magnetic run in fifty ended in another state."}, "notes": ["A learned potential took the relaxation's first steps, and DFT finished it. No distortion of lower symmetry was looked for, except any that an order of spins or orbitals brings, so the crystal may be unstable against one.", "The values with spin–orbit coupling rest on a further run, with no atom moved. All the others leave it out. In our tests on six compounds, our DFT code and VASP differed by 0.01 eV per atom on average in the coupling's effect on the formation energy.", "The hull is built from a list of measured and predicted phases of these elements, in the same method. Most of those were relaxed by a learned potential and then loosely by DFT, which in a few left the potential's cell as it was.", "In our tests the cohesive energies of 22 transition metals missed by 0.4 eV per atom on average, and a compound carries its elements' errors in proportion.", "The states at the Fermi level are averaged over about 0.1 eV.", "The formation energy is relative to bcc Ta and fcc Pt."], "structure": {"cell": {"a": 5.562, "c": 4.658}, "sites": [["Ta", "2c", "1/3", "2/3", 0.25], ["Pt", "6h", 0.8312, 0.6624, 0.25]], "relaxed_in": "r²SCAN", "before_relaxation": {"source": "a calculated one from the Alexandria database", "space_group": "P6_3/mmc", "cell": {"a": 5.607, "c": 4.685}, "sites": [["Ta", "2c", "1/3", "2/3", 0.25], ["Pt", "6h", 0.8311, 0.6622, 0.25]]}}, "values": {"formation_energy_eV_per_atom": -0.742, "energy_above_hull_meV_per_atom": 27, "cohesive_energy_eV_per_atom": 6.99, "band_gap_eV": 0.0, "states_at_fermi_level_per_eV_per_atom": 0.45, "unenhanced_sommerfeld_coefficient_mJ_per_K2_per_mol_of_atoms": 1.06, "density_g_per_cm3": 20.39, "volume_Å3_per_atom": 15.6, "magnetic_order": "none", "formation_energy_with_spin_orbit_eV_per_atom": -0.725, "band_gap_with_spin_orbit_eV": 0.0, "states_at_fermi_level_with_spin_orbit_per_eV_per_atom": 0.45, "dimensions_of_bonding": 3, "is_polar": false, "nearest_neighbours_Å": {"Pt–Pt": 2.74, "Ta–Pt": 2.78}, "neighbours": {"Ta": "12 Pt (6 at 2.78 and 6 at 2.82 Å) [anticuboctahedron]", "Pt": "8 Pt (2 at 2.74, 2 at 2.82 and 4 at 2.84 Å) and 4 Ta (2 at 2.78 and 2 at 2.82 Å) [anticuboctahedron]"}, "shortest_distances_of_other_pairs_Å": {"Ta–Ta": 3.97}, "lowest_mixture_of_other_formulas": [{"formula": "TaPt5", "space_group": "Cmmm", "share_of_atoms": 0.5, "formation_energy_eV_per_atom": -0.566, "structure_is_from": "Alexandria"}, {"formula": "TaPt2", "space_group": "Cmcm", "share_of_atoms": 0.5, "formation_energy_eV_per_atom": -0.817, "structure_is_from": "the Materials Project"}], "energy_above_that_mixture_meV_per_atom": -50}, "measured": ["Measured on TaPt3 (Pmmn): volume 15.39 Å³/atom (diffraction)."], "notes_on_the_results": {"notes": ["The crystal lies 27 meV per atom above another structure of this formula, a measured one (COD 1523695) in space group P2_1/m. That structure has a formation energy of −0.769 eV per atom and 15.6 Å³ per atom, and is listed with 16 atoms in its primitive cell. On its own mesh of k-points, that structure's gap is zero in r²SCAN.", "No lower state came from starting with parallel or opposed spins."]}, "run_times": {"relaxation_and_ground_state": ["The learned potential PET-MAD, first guess at the structure, which DFT may not use (8 atoms): 13 s on 4 vCPUs (AMD EPYC).", "Our DFT code, r²SCAN single point, 8 runs (8 atoms): from 6 s (80 k-points, spin-polarised) to 22 s (392 k-points, spin-polarised, light settings) on 4 vCPUs, summing to 1.8 min.", "Our DFT code, r²SCAN single point, 4 runs (16 atoms, spin-polarised, light settings): from 18 s (196 k-points) to 28 s (192 k-points) on 16 vCPUs (Intel Xeon), summing to 93 s.", "Our DFT code, r²SCAN relaxation (8 atoms, 392 k-points, 6 steps): 17 s on 4 vCPUs (Intel Xeon).", "Our DFT code, r²SCAN relaxation (8 atoms, 891 k-points, 4 steps): 7 s on 16 vCPUs (Intel Xeon).", "Our DFT code, r²SCAN single point with band energies (8 atoms, 441 k-points, bands at 152 k-points): 21 s on 4 vCPUs (Intel Xeon).", "Our DFT code, r²SCAN single point with density of states (8 atoms, 189 k-points, 1,512-point k-mesh for the density of states): 17 s on 4 vCPUs (Intel Xeon).", "Our DFT code, r²SCAN+SOC single point with density of states (8 atoms, 189 k-points, 1,512-point k-mesh for the density of states): 7 s on 16 vCPUs (AMD EPYC).", "Together these used 40 vCPU-minutes."]}}